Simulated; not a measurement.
{"formula": "Am2O3", "space_group": "P-3m1", "property": "magnetic ordering temperature, exchange couplings and magnons", "method": {"name": "r²SCAN fit to collinear orders' energies, with a classical Monte Carlo", "program": "The DFT code and UppASD 6.0.2", "known_error": "Our tests had too few crystals with such spins to give its error."}, "notes": ["The couplings are from the energies of collinear orders, with the relaxed crystal held. 26 runs were made, in cells of up to 30 atoms. The k-meshes have 96 to 200 points.", "The Curie–Weiss temperature is much rougher than an ordering temperature, and can have the wrong sign where couplings compete.", "With the same couplings, quantum spins S would have mean-field and Curie–Weiss temperatures (S + 1)/S times as large as these classical ones.", "The remaining notes are on the crystal's structure and ground state.", "Nearly all the compounds of Am from which the hull is built are copies of like elements' compounds, so a missing competing phase is likelier than usual.", "A partly filled 5f shell has several states in r²SCAN, and a calculation can end in one that is up to 0.1 eV per atom above the lowest, with another gap and another ranking of the magnetic orders. In our tests against measurement, r²SCAN bound trivalent americium too weakly, by about 0.8 eV for each Am atom, and tetravalent by 0.4. So it can make americium divalent where it really isn't.", "The ground state's moments on americium are the spins alone, without the orbital moments that spin–orbit coupling brings. In trivalent americium, the usual kind, the orbital moment cancels the spin, so americium may really have no moment.", "r²SCAN puts the filled 5f levels of americium too high and the empty ones too low, so the real gap may be much wider than r²SCAN's, as it was by 1.5 to 2 eV in our tests of three dioxides.", "r²SCAN can choose the wrong magnetic order, or give one to a crystal that really has none."], "caution": "The crystal's structure or ground state is in some doubt; see the notes after the results.", "values": {"neel_temperature_K": null}, "structure": {"cell": {"a": 3.828, "c": 5.821}, "sites": [["Am", "2d", "1/3", "2/3", 0.2408], ["O", "1a", 0, 0, 0], ["O", "2d", "1/3", "2/3", 0.6487]], "relaxed_in": "r²SCAN", "starting_structure": "a guess, made by putting other elements into another crystal's structure, with its cell estimated from like compounds, by learned potentials and a fit to DFT's volumes"}, "ground_state": {"method": "r²SCAN", "program": "dft", "energy_above_hull_meV_per_atom": 26, "magnetic_order": "antiferromagnetic"}, "notes_on_the_results": {"notes": ["Because of the f moments of Am, none of the figures below is given as a value.", "They are fitted to E = −Σ J e·e over pairs of unit vectors, so a positive J favours parallel spins. There are 16 couplings, out to 6.6 Å, which take in those of longer bonds. Of the couplings, 6 are too small to tell from none, and taken as none. The fit has no separate term for 3 bonds within that reach, the shortest at 6.48 Å, so their couplings are either missing or taken in by others. The fit misses the energies by 0.25 meV per spin, where those energies span 30 meV per spin. The spins are Am 6.0 μB, by the orders' net moments. In this method it is a metal, whose couplings can reach much further than these cells show, so the fit is rougher than an insulator's. Spin–orbit coupling is left out, and the functional describes the f moments of Am badly, so what follows may be far from the truth.", "The chief couplings in meV, each with the first atom's number of such neighbours and how their spins lie: Am–Am +6.12 (2 at 3.57 Å, parallel), +6.09 (1 at 3.57 Å, parallel), −2.69 (1 at 3.74 Å, opposed), −2.68 (2 at 3.74 Å, opposed), +1.39 (4 at 3.83 Å, parallel), +1.29 (2 at 3.83 Å, parallel), +1.09 (2 at 5.23 Å, parallel), +0.97 (1 at 5.23 Å, parallel), −0.44 (1 at 5.35 Å, opposed), +0.87 (2 at 5.82 Å, opposed).", "All of one atom's couplings add up to: Am +36.4 meV. In such a sum each counts as positive where it favours this order. In the model, parallel spins lie 6.7 meV per spin above this order, with the structure held.", "In the model this order is stable against every small turn, so no spiral, canting or other order lies lower.", "In a classical Monte Carlo (UppASD) it orders at 106 K, against 141 K in mean field. The Curie–Weiss temperature is +89 K.", "Magnons, by UppASD's linear spin-wave theory without anisotropy: their band is 16 meV wide, and long waves travel at 1.7 km/s. The higher magnons would be broadened by the electrons' spin flips.", "The remaining notes are on the crystal's structure and ground state.", "The crystal's relaxation began in space group C2/m with 15 atoms in the primitive cell, and ended within 0.03 Å of the higher symmetry of space group P-3m1.", "The crystal lies 26 meV per atom above another structure of this formula, a measured one (COD 4124688) in space group Ia-3."]}, "run_times": {"this_property": ["r²SCAN single point, 26 runs (spin-polarised): from 53 s (30 atoms, 96 k-points) to 5.0 min (30 atoms, 100 k-points) on 16 vCPUs, summing to 68 min.", "UppASD, classical Heisenberg Monte Carlo temperature scan with the model's ground state and spin waves (12 spins and 108 couplings per cell, supercells of some thousands of spins): 18 s on 16 vCPUs (Intel Xeon).", "Together these used 18 vCPU-hours."]}}